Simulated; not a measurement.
{"formula": "GeSi", "crystal": "ordered SiGe", "space_group": "F-43m", "property": "how much a point defect lowers the lattice thermal conductivity", "of": {"defect": "H on Ge's site", "site": "4a (0, 0, 0)", "charge": 0, "unpaired_electrons": 1, "masses_amu": {"H": 1.0, "Ge": 72.6}, "1e20_per_cm3_as_percent_of_the_atoms": 0.21}, "method": {"programs": "VASP 6.6.1, with our own scripts for the relaxations and force constants", "steps": ["The defect's spin and starting structure were taken from a separate search of ours in VASP, among several structures. By that search's energies in r²SCAN, set against HSE06's band edges, this is its stable charge for Fermi levels from 0.11 to 0.46 eV above the valence-band top, in a gap of 1.09 eV.", "The aim was to relax it in r²SCAN in supercells of 64 and 216 sites, and in HSE06 and PBEsol in 64, and to take its force constants from moving the nearby atoms by ±0.02 Å, for its scattering of phonons. The runs have a cutoff of 420 eV and one k-point, away from Γ, but for r²SCAN's relaxation in the small supercell, which has 4 symmetric ones."], "sites_in_the_supercells": {"small": 64, "large": 216}}, "no_result": "Its force constants in r²SCAN, in the small supercell, leave one distortion unstable, but relaxing along that gained under 1 meV. So either its well is too flat for these force constants to resolve, or the single k-point has softened it, and no harmonic scattering rates can be given.", "structure": {"host": {"cell_in_Å": {"r²SCAN": {"a": 5.553}, "HSE06": {"a": 5.546}, "PBEsol": {"a": 5.56}}, "sites_in_r²SCAN": [["Ge", "4a", 0.0, 0.0, 0.0], ["Si", "4c", 0.25, 0.25, 0.25]], "starting_structure": "a calculated one from the Materials Project"}}, "run_times": ["r²SCAN relaxation in VASP, 3 runs (64 atoms): 470 to 1,549 s each on 32 vCPUs (AMD EPYC).", "r²SCAN relaxation in VASP, 2 runs (64 atoms): 83 to 96 s each on 16 vCPUs (AMD EPYC).", "r²SCAN force constants in VASP, 4 runs (64 atoms): 563 to 3,142 s each on 16 vCPUs (AMD EPYC, Intel Xeon).", "the change in the force constants, and the supercell's stability: 1 s on 4 vCPUs (AMD EPYC)."]}